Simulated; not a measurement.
{"formula": "Rb2OsBr4F2", "space_group": "C2/m", "property": "Mössbauer parameters", "of": {"nucleus": "189Os"}, "method": {"name": "r²SCAN+rVV10", "program": "dft", "known_error": "These runs use the DFT code's usual PAW data, as the ground state did."}, "notes": ["The parameters are for atoms at rest. Velocities are for the γ ray of 36.2 keV. The coupling is eQVzz, for the ground level's tabulated quadrupole moment Q of +860 mb (Stone, IAEA, INDC(NDS)-0833, 2021).", "The hyperfine field rests on the calculated magnetic order, leaves out its orbital and dipolar parts, which can be as large, and isn't given as a value. It has hardly been tested at this nucleus, and may be several times off.", "The isomer shift is against a source of ¹⁸⁹Ir, from the density at the nucleus by a straight line that is fitted to the measured shifts of 5 sites. So few sites, none of them in an alloy, make the known error itself unsure, and three of them are complex ions, which we calculated in salts of our own choice. We haven't compared this nucleus's calculated couplings with measured ones.", "Spin–orbit coupling is left out, which can move the gradients at and beside Os. In our tests it moved some heavy elements' by next to nothing, and Bi's in Bi₂Se₃ by over half.", "The gradients are those of the magnetic state, whose order, uneven filling of the orbitals or slight distortion can give a site a gradient or an asymmetry that the structure's symmetry forbids.", "The gradient at Os depends on how its open d shell is filled, which spin–orbit coupling, left out here, can change. In our tests on four salts of Fe with nearly degenerate d orbitals, the splittings were mostly 1.6 to 3 times too large.", "The remaining notes are on the crystal's structure and ground state.", "Without a U, the gap in r²SCAN+rVV10 of a compound with moments on an open d shell can be several times too narrow.", "The magnetic orders were compared without spin–orbit coupling, which is strong on Os, and can change which is lowest.", "r²SCAN+rVV10 can choose the wrong magnetic order, or give one to a crystal that really has none."], "caution": "The crystal's structure or ground state is in some doubt; see the notes after the results.", "values": {"sites": {"Os": {"isomer_shift_mm_per_s": 0.93, "quadrupole_coupling_mm_per_s": 13.86, "Vzz_1e21_V_per_m2": 19.5, "asymmetry": 0.01, "Vzz_axis": "towards a neighbouring F", "contact_hyperfine_field_T": null}}}, "structure": {"cell": {"a": 11.827, "b": 7.356, "c": 7.308, "beta": 128.17}, "sites": [["Rb", "4i", 0.2507, 0, 0.6973], ["Os", "2a", 0, 0, 0], ["Br", "8j", 0.0339, 0.2404, 0.7947], ["F", "4i", 0.2015, 0, 0.2546]], "relaxed_in": "r²SCAN+rVV10", "starting_structure": "a calculated one from the Alexandria database"}, "ground_state": {"method": "r²SCAN+rVV10", "program": "dft", "energy_above_hull_meV_per_atom": 8, "magnetic_order": "antiferromagnetic"}, "notes_on_the_results": {"notes": ["At Os the calculation gives a contact hyperfine field of size 74.1 T.", "By Löwdin's projections in the DFT code, Os's d orbitals hold 6.20 electrons, and dxy + dx²−y² − (dxz + dyz)/2 − dz² is +0.95, with z along the axis of Vzz. These counts move charge from anions to cations, so they compare only between sites with like neighbours, and to about 0.03 electron. A positive imbalance makes Vzz more positive, but uneven p orbitals, which aren't counted, often outweigh it.", "The remaining notes are on the crystal's structure and ground state.", "By the formula's charges, its Os has four 5d electrons, and in an octahedron spin–orbit coupling usually leaves such an ion with no moment (J = 0). So the real crystal may well have no moments on Os, and no order of them. In our tests K₂OsBr₆ and Ba₂YIrO₆ kept their moments even with the coupling, though both are really non-magnetic (Warzanowski et al., doi:10.1103/PhysRevB.108.125120, 2023; and Hammerath et al., arXiv:1707.06027, 2017)."]}, "run_times": {"this_property": ["r²SCAN+rVV10 single point with electric field gradients (18 atoms, 72 k-points, spin-polarised): 2.9 min on 4 vCPUs (Intel Xeon).", "r²SCAN+rVV10 single point (18 atoms, 72 k-points, spin-polarised): 50 s on 16 vCPUs (Intel Xeon).", "Together these used 25 vCPU-minutes."]}}